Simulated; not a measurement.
{"formula": "Pd6Au5Sn", "space_group": "Immm", "property": "optical response and colour of a metal", "method": {"name": "r²SCAN", "program": "dft", "known_error": "In our tests on 21 metals, its reflectance near 633 nm missed the measured one by 4 percentage points in the median, but by 19 to 28 in copper, TiN and AuAl₂, and in an earlier test by 38 in VN."}, "notes": ["The spectrum is that of independent particles, without local fields or spin–orbit coupling. The free electrons' damping isn't calculated, but taken as 0.1 eV. The transitions between bands are smeared by 0.1 eV, and their lifetimes, which would smooth peaks and dips, are left out.", "A reflectance is a flat surface's at normal incidence, and the colour is that of its mirror reflection in daylight. They and ε are means over polarisations. The film is free-standing and has that mean ε, and the sunlight is AM1.5G. The sphere is far smaller than the wavelength, and a value for a range is a mean over photon energy.", "r²SCAN puts the filled d bands of Au too high, so any transitions from them begin too low, in a true metal by some tenths of an eV.", "The lowest plasmon is taken as the first energy at which ε₁ rises through zero with an ε₂ under 2, or under 5 if that zero is sharp."], "values": {"unscreened_plasma_energy_of_free_electrons_eV": 5.55, "least_unscreened_plasma_energy_over_polarisations_eV": 5.26, "polarisation_of_plasmon_and_onset": "along b", "lowest_plasmon_eV": null, "interband_onset_eV": null, "reflectance_percent": {"450 nm": 53, "550 nm": 60, "633 nm": 63, "650 nm": 64}, "permittivity_at_633_nm": {"ε1": -9.0, "ε2": 17}, "interband_ε2": {"0.5 eV": 49, "0.75 eV": 27, "1 eV": 29, "1.25 eV": 28, "1.5 eV": 26, "2 eV": 16, "3 eV": 9.2, "5 eV": 5.5}, "plasmonic_quality_−ε1/ε2_at_633_nm": 0.53, "colour_CIELAB": {"L*": 82, "a*": 0, "b*": 6, "C*": 6}, "sunlight_absorbed_by_an_opaque_piece_percent": 35, "daylight_through_a_10_nm_film_percent": 28, "width_of_hyperbolic_range_eV": 0.0, "absorption_of_a_small_sphere_in_water_um2_per_um3": {"400 to 700 nm": 21, "700 to 1350 nm": 4.7}, "mean_interband_ε2_from_800_to_2500_nm": 29}, "structure": {"cell": {"a": 4.285, "b": 7.219, "c": 12.727}, "sites": [["Pd", "4g", 0, 0.2649, 0], ["Pd", "8l", 0, 0.2422, 0.3378], ["Au", "2b", 0, 0.5, 0.5], ["Au", "4i", 0, 0, 0.163], ["Au", "4j", 0.5, 0, 0.3225], ["Sn", "2c", 0.5, 0.5, 0]], "relaxed_in": "r²SCAN", "starting_structure": "a calculated one from the Alexandria database"}, "ground_state": {"method": "r²SCAN", "program": "dft", "energy_above_hull_meV_per_atom": 5, "magnetic_order": "none"}, "notes_on_the_results": {"notes": ["The free electrons' plasma energy is 5.55 eV (5.3 along a, 6.1 along b and 5.3 along c). The plasmon is given for light polarised along b, where the crystal conducts best. That polarisation's ε₁ first rises through zero at 5.12 eV, but with an ε₂ of 5.2 that is too damped to count as a plasmon. That polarisation has no plasmon up to 24 eV.", "For light polarised along b, the ε₂ of the transitions between bands is already over 1 at 0.3 eV, the lowest energy that is looked at, so no onset is given.", "At 633 nm, depending on the polarisation, it reflects 64% along a, 62% along b and 64% along c, a contrast of 2 points.", "The absorption of a small sphere of it in water has no strong, clear peak between 0.5 and 5 eV, but rises to 68 μm² per μm³ by 5 eV. The sphere's plasmon needs ε₁ near −3.5 and a small ε₂.", "From 6.28 eV to 8 eV, the highest that is looked at, ε₁ is negative for one polarisation and positive for another, and that is the widest of several such stretches. But to count as hyperbolic it has to be larger in size than ε₂ in both, and no such range is 0.05 eV wide. Within that stretch it comes nearest at 6.72 eV, where ε is −0.09 + 4.9i along a, 0.24 + 4.8i along b and −0.25 + 4.9i along c."]}, "run_times": {"this_property": ["r²SCAN single point with independent-particle optics (12 atoms, 288 k-points, 144-point k-mesh for the optics, 199 bands, k·p interpolation between the k-points): 4.1 min on 4 vCPUs (Intel Xeon)."]}}